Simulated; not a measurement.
{"material": "amorphous SiO₂/largely crystalline HfO₂ with an oxide layer of 75% Sc and 25% Gd", "family": "dipole layers between amorphous silica and largely crystalline hafnia", "design": {"dopant": "Sc", "codopant": "Gd", "share": 25}, "added_cations_1e14_per_cm2": {"Gd": 1.81, "Sc": 5.44}, "method": "Learned potentials made this structure. NEP89 quenched the two films, and PET-MAD relaxed them, and then, with every mass set to 25 u, melted the middle of the stack at 5000 K, held it at 3200 K for 4.5 ps, cooled it to 1400 K in 9 ps and then to 100 K, and relaxed it. r²SCAN in VASP at 420 eV (PAW, Γ point, dipole correction) then relaxed it for up to 12 steps, towards 0.12 eV/Å. Atoms tagged 0 stayed where the potentials put them, and those tagged 2 moved as one body. A threshold shift is the vacuum step of a blank, which is the same stack with a layer of HfO₂, less this stack's. The learned potential is poor for open 4f shells, so it melted Y in place of Gd, and only the DFT relaxation tells the two apart. There Gd is trivalent, with its 4f electrons held in the core, so their levels are left out of the gap. Our DFT code has no PAW file of Eu, Gd or Yb with 4f in the core, so VASP calculated these cells. The undoped ones are our DFT code's.", "check_against_measurements": "This method missed its check: for six elements, differences between mean shifts were 0.32 V off, where 0.25 was allowed and predicting no change gives 0.44. That supports a large change's direction, and not its size. The other quantities are unchecked. Measured with Gd alone, in other stacks: about −0.35 V from a cap of unknown dose, though +0.11 V without the gate's silicon overlayer (Caraveo-Frescas et al., Applied Physics Letters, 2012). Measured with Sc alone, in other stacks: −0.05 V for a whole film of its oxide, with fixed charge taken out (Adachi et al., ECS Transactions 11(4), 157, 2007).", "limits": "There is no silicon channel, gate metal or fixed charge, and the layer was put at the interface by hand. The potentials have no explicit long-range electrostatics. PET-MAD's energies favour large dipoles more than r²SCAN's do, so it probably exaggerates differences between layers. The slab's free faces can set its gap. The melt's height is fixed by an assumed volume for each oxide, which the added thickness mostly repeats.", "note": "This is one small glass. Its step scatters from glass to glass by 0.6 to 1.2 V, depending on the layer, so only the mean of many is a prediction. A state's shares are of its weight inside VASP's PAW spheres, and another division would give other shares.", "zero_of_the_shifts": "The blank only adds HfO₂ to HfO₂, which should shift nothing, yet its vacuum step lies 0.26 ± 0.05 V from that of the stack with no layer, for an unknown cause. So the zero of these shifts is unsure by about that much, and those from the blank were mostly more negative than the measured ones.", "threshold_shift_of_all_cells_V": {"mean": -0.302, "standard_error": 0.073, "cells": 128, "mean_from_the_stack_with_no_layer": -0.037}, "r2SCAN": {"vacuum_step_hafnia_less_silica_eV": -1.517, "slab_gap_eV": 4.37, "highest_filled_state_shares": {"O": 0.97, "Si": 0.01, "Hf": 0.01, "Sc": 0.02, "Gd": 0.0}, "lowest_empty_state_shares": {"O": 0.14, "Si": 0.0, "Hf": 0.85, "Sc": 0.01, "Gd": 0.0}, "threshold_shift_V": -0.102, "largest_force_left_eV_per_angstrom": 0.111, "dopants": {"Gd": {"effective_coordination_number": 5.21, "oxygen_bond_angstrom": 2.295, "share_of_its_oxygens_on_Si": 0.83, "share_of_its_oxygens_on_Hf": 0.17}, "Sc": {"effective_coordination_number": 4.75, "oxygen_bond_angstrom": 2.077, "share_of_its_oxygens_on_Si": 0.62, "share_of_its_oxygens_on_Hf": 0.62}}, "Si_O_Si_bridges": 37, "oxygens_on_one_Si": 23, "O_O_bonds": 0}, "structure_from_the_learned_potentials": {"cell_angstrom": [10.5, 10.5, 29.0], "elements": "O O O O O O Si Si O Si Si O Si Si O O O Si O O O O O Si O Si O O O O O O Si O O Si Si Si O Si O O O O Si O O O Si O O Si Si Si O Si O O O Si O Si O O O Si O O O Si O O O Hf O Hf O O Hf O O O O O Hf Hf O O O O O O Hf O Hf O O O O Hf O O O O O O Hf Hf Hf Hf O O Hf O O O Hf Hf O O O Hf O O O Hf Hf Hf O Hf O O O Hf Hf O O Hf O O O O O Hf Sc O Sc O Sc O Gd O O O Sc O O Sc O O Sc Gd O O", "tags": "01001011010111000000111110000110010111011001010100001110001000111111111121122112221212221211211211112221111212112222212221212222212112111211211111111111111111111111", "positions_angstrom": [[6.141, 8.973, 7.425], [9.206, 7.338, 14.522], [9.391, 1.949, 9.185], [10.166, 5.298, 6.379], [1.278, 7.703, 12.558], [6.963, 2.756, 8.537], [8.342, 3.192, 9.29], [5.547, 2.602, 16.356], [1.742, 6.793, 5.607], [4.733, 8.571, 10.42], [8.683, 5.002, 6.985], [0.42, 8.678, 16.501], [6.467, 3.807, 11.428], [6.392, 7.741, 14.342], [5.403, 3.307, 6.58], [3.148, 7.397, 7.784], [1.824, 9.548, 8.108], [3.17, 6.574, 6.379], [3.683, 3.306, 8.557], [4.172, 9.455, 9.174], [6.674, 7.031, 15.802], [4.761, 7.44, 14.387], [9.307, 7.178, 11.841], [3.765, 2.764, 10.125], [4.104, 6.956, 10.494], [0.199, 6.823, 6.129], [8.494, 9.266, 6.701], [4.538, 7.1, 5.651], [6.724, 8.22, 5.13], [3.591, 1.18, 10.545], [1.062, 3.351, 13.023], [7.877, 6.436, 6.764], [0.592, 8.653, 8.695], [2.597, 3.595, 10.862], [10.077, 9.801, 9.178], [9.032, 0.41, 9.701], [0.427, 7.026, 11.403], [1.386, 1.369, 16.818], [7.638, 0.006, 8.939], [8.72, 6.464, 13.275], [6.767, 9.231, 13.818], [3.407, 5.007, 6.631], [8.854, 4.558, 8.558], [0.766, 7.708, 9.986], [5.357, 8.448, 6.068], [1.862, 0.286, 18.035], [4.016, 9.436, 6.41], [6.486, 3.418, 12.955], [8.147, 7.855, 5.919], [7.968, 3.675, 6.3], [6.979, 1.038, 6.592], [7.304, 10.127, 7.413], [4.355, 0.189, 11.621], [5.477, 6.22, 9.885], [2.228, 1.534, 15.514], [4.506, 4.257, 7.546], [0.11, 7.644, 7.531], [5.345, 5.358, 8.46], [7.115, 6.871, 13.103], [3.329, 9.028, 7.858], [9.567, 7.525, 5.151], [6.842, 2.643, 6.928], [7.939, 3.417, 10.824], [4.71, 2.786, 14.998], [6.223, 7.726, 9.986], [1.372, 7.366, 16.373], [5.243, 3.072, 10.672], [5.724, 9.917, 11.002], [6.236, 5.36, 10.998], [1.783, 4.403, 11.996], [0.748, 5.431, 11.289], [3.677, 9.131, 11.716], [10.394, 3.682, 23.868], [4.384, 6.705, 16.372], [8.763, 0.156, 11.255], [10.392, 10.373, 22.343], [5.143, 9.254, 22.056], [6.946, 5.402, 20.148], [5.154, 6.777, 19.722], [5.142, 6.532, 21.857], [5.143, 4.003, 22.047], [6.89, 3.683, 23.866], [6.792, 2.678, 19.617], [8.642, 9.258, 22.05], [5.087, 1.402, 19.702], [6.892, 5.121, 22.337], [10.395, 6.489, 23.808], [10.39, 1.239, 23.82], [6.833, 0.16, 20.224], [1.641, 9.253, 22.051], [10.387, 0.213, 20.081], [3.503, 5.362, 20.15], [1.642, 7.78, 23.44], [3.517, 7.884, 20.064], [3.401, 4.162, 18.414], [8.643, 4.008, 22.054], [1.101, 8.474, 19.218], [2.64, 7.412, 17.494], [3.344, 0.158, 20.23], [6.886, 9.447, 18.462], [5.15, 1.282, 21.859], [8.642, 6.535, 21.854], [3.389, 8.929, 23.87], [10.353, 0.842, 16.715], [8.87, 3.2, 18.177], [4.732, 2.594, 17.781], [7.095, 4.24, 18.326], [1.642, 2.534, 23.445], [8.562, 6.72, 19.774], [5.142, 7.782, 23.443], [3.437, 4.885, 16.388], [8.503, 5.716, 17.944], [10.394, 5.119, 22.337], [3.393, 6.486, 23.812], [1.647, 6.53, 21.854], [10.391, 8.93, 23.867], [3.392, 10.367, 22.342], [1.754, 6.708, 19.76], [6.892, 6.489, 23.811], [6.893, 8.931, 23.869], [8.643, 1.287, 21.859], [1.604, 1.614, 19.815], [1.644, 4.001, 22.05], [10.353, 5.883, 20.188], [3.394, 3.68, 23.867], [3.393, 5.119, 22.337], [8.642, 7.785, 23.439], [5.144, 2.535, 23.441], [3.395, 1.238, 23.812], [8.735, 1.768, 19.774], [1.638, 1.28, 21.862], [6.818, 7.953, 19.861], [6.388, 1.243, 16.049], [6.893, 10.373, 22.344], [10.466, 4.361, 17.522], [10.498, 2.736, 20.082], [5.155, 5.401, 18.163], [8.643, 2.535, 23.446], [8.952, 8.27, 18.569], [1.526, 2.724, 17.81], [6.897, 1.24, 23.819], [4.726, 0.91, 12.964], [8.447, 0.423, 18.288], [10.356, 9.704, 18.22], [9.712, 3.229, 13.982], [5.086, 7.98, 17.896], [3.028, 7.254, 13.153], [6.639, 3.793, 16.479], [8.344, 0.678, 16.077], [3.358, 2.688, 19.854], [2.634, 3.531, 14.763], [0.223, 6.236, 16.657], [0.198, 3.677, 15.694], [8.428, 1.703, 14.347], [6.246, 1.732, 13.901], [7.854, 9.285, 16.557], [1.608, 5.08, 18.512], [8.758, 7.432, 16.409], [2.834, 5.197, 12.99], [9.019, 4.919, 13.367], [3.351, 9.26, 18.654], [7.579, 8.962, 11.766], [2.399, 7.176, 15.124], [5.104, 10.444, 18.327]]}, "structure_after_r2SCAN": {"cell_angstrom": [10.5, 10.5, 29.0], "elements": "O O O O O O Si Si O Si Si O Si Si O O O Si O O O O O Si O Si O O O O O O Si O O Si Si Si O Si O O O O Si O O O Si O O Si Si Si O Si O O O Si O Si O O O Si O O O Si O O O Hf O Hf O O Hf O O O O O Hf Hf O O O O O O Hf O Hf O O O O Hf O O O O O O Hf Hf Hf Hf O O Hf O O O Hf Hf O O O Hf O O O Hf Hf Hf O Hf O O O Hf Hf O O Hf O O O O O Hf Sc O Sc O Sc O Gd O O O Sc O O Sc O O Sc Gd O O", "tags": "01001011010111000000111110000110010111011001010100001110001000111111111121122112221212221211211211112221111212112222212221212222212112111211211111111111111111111111", "positions_angstrom": [[6.141, 8.973, 7.425], [9.359, 7.495, 14.584], [9.391, 1.949, 9.185], [10.166, 5.298, 6.379], [1.363, 7.811, 12.582], [6.963, 2.756, 8.537], [8.348, 3.195, 9.287], [5.869, 3.085, 16.385], [1.742, 6.793, 5.607], [4.776, 8.622, 10.422], [8.683, 5.002, 6.985], [0.634, 9.065, 16.597], [6.515, 3.876, 11.416], [6.555, 7.97, 14.344], [5.403, 3.307, 6.58], [3.148, 7.397, 7.784], [1.824, 9.548, 8.108], [3.17, 6.574, 6.379], [3.683, 3.306, 8.557], [4.172, 9.455, 9.174], [6.822, 7.437, 15.87], [4.932, 7.678, 14.389], [9.418, 7.256, 11.88], [3.837, 2.809, 10.14], [4.121, 7.02, 10.49], [0.199, 6.823, 6.129], [8.494, 9.266, 6.701], [4.538, 7.1, 5.651], [6.724, 8.22, 5.13], [3.64, 1.24, 10.612], [1.304, 3.551, 13.11], [7.877, 6.436, 6.764], [0.592, 8.653, 8.695], [2.775, 3.737, 10.921], [10.077, 9.801, 9.178], [9.048, 0.427, 9.684], [0.527, 7.106, 11.434], [1.715, 1.787, 16.794], [7.638, 0.006, 8.939], [8.862, 6.603, 13.348], [6.936, 9.421, 13.748], [3.407, 5.007, 6.631], [8.854, 4.558, 8.558], [0.828, 7.748, 9.996], [5.357, 8.448, 6.068], [2.181, 0.769, 18.055], [4.016, 9.436, 6.41], [6.539, 3.546, 12.954], [8.147, 7.855, 5.919], [7.968, 3.675, 6.3], [6.979, 1.038, 6.592], [7.304, 10.127, 7.413], [4.466, 0.272, 11.668], [5.479, 6.262, 9.872], [2.493, 1.834, 15.446], [4.506, 4.257, 7.546], [0.11, 7.644, 7.531], [5.345, 5.358, 8.46], [7.256, 6.994, 13.185], [3.329, 9.028, 7.858], [9.567, 7.525, 5.151], [6.842, 2.643, 6.928], [7.977, 3.471, 10.816], [4.951, 3.088, 15.071], [6.246, 7.762, 9.956], [1.597, 7.752, 16.482], [5.339, 3.088, 10.638], [5.768, 9.979, 10.96], [6.247, 5.422, 10.996], [1.982, 4.577, 12.041], [0.885, 5.524, 11.323], [3.778, 9.204, 11.787], [10.709, 4.356, 23.863], [4.638, 7.167, 16.426], [8.819, 0.232, 11.248], [10.707, 11.046, 22.337], [5.458, 9.928, 22.05], [7.219, 5.99, 20.181], [5.446, 7.36, 19.734], [5.457, 7.206, 21.851], [5.458, 4.677, 22.041], [7.206, 4.357, 23.86], [7.104, 3.274, 19.652], [8.957, 9.932, 22.044], [5.419, 1.986, 19.72], [7.207, 5.795, 22.331], [10.71, 7.162, 23.802], [10.705, 1.913, 23.814], [7.171, 0.781, 20.234], [1.957, 9.927, 22.046], [10.708, 0.835, 20.102], [3.827, 5.958, 20.166], [1.957, 8.454, 23.434], [3.81, 8.448, 20.111], [3.738, 4.705, 18.455], [8.958, 4.682, 22.048], [1.416, 9.031, 19.288], [2.868, 7.806, 17.604], [3.652, 0.762, 20.242], [7.176, 9.996, 18.493], [5.465, 1.956, 21.853], [8.958, 7.209, 21.848], [3.704, 9.602, 23.864], [10.666, 1.295, 16.771], [9.066, 3.751, 18.118], [5.105, 3.146, 17.85], [7.325, 4.82, 18.309], [1.958, 3.208, 23.439], [8.839, 7.284, 19.788], [5.457, 8.456, 23.437], [3.751, 5.341, 16.434], [8.623, 6.34, 17.984], [10.71, 5.793, 22.331], [3.708, 7.16, 23.806], [1.962, 7.204, 21.848], [10.706, 9.604, 23.861], [3.707, 11.041, 22.336], [2.061, 7.237, 19.75], [7.207, 7.163, 23.805], [7.208, 9.605, 23.863], [8.959, 1.961, 21.853], [1.96, 2.159, 19.787], [1.959, 4.674, 22.044], [10.647, 6.453, 20.191], [3.709, 4.354, 23.861], [3.708, 5.792, 22.331], [8.957, 8.459, 23.433], [5.459, 3.209, 23.435], [3.71, 1.912, 23.806], [9.011, 2.343, 19.721], [1.954, 1.954, 21.856], [7.101, 8.533, 19.873], [6.723, 1.716, 16.166], [7.208, 11.047, 22.338], [10.842, 4.67, 17.646], [10.841, 3.344, 19.754], [5.444, 5.958, 18.186], [8.958, 3.208, 23.44], [9.254, 8.849, 18.664], [1.982, 3.184, 17.713], [7.212, 1.914, 23.813], [4.929, 1.01, 12.981], [8.744, 0.94, 18.302], [10.673, 10.204, 18.295], [9.999, 3.457, 14.08], [5.319, 8.523, 17.918], [3.148, 7.522, 13.201], [6.886, 4.339, 16.456], [8.653, 1.073, 16.118], [3.672, 3.256, 19.881], [2.886, 3.92, 14.852], [0.49, 6.591, 16.813], [0.495, 4.026, 15.784], [8.663, 1.97, 14.356], [6.411, 1.907, 13.964], [8.068, 9.705, 16.604], [1.93, 5.501, 18.626], [8.987, 7.846, 16.465], [3.006, 5.447, 13.003], [9.172, 5.062, 13.424], [3.665, 9.796, 18.698], [7.661, 9.008, 11.682], [2.596, 7.587, 15.21], [5.422, 10.997, 18.393]]}, "run_times": ["melt and quench of 2 cells with the learned potential PET-MAD, 64 runs (164 atoms): 2,049 to 6,253 s each on 4 vCPUs (AMD EPYC, Intel Xeon).", "r²SCAN relaxation in VASP, 128 runs (164 atoms): 1,185 to 4,456 s each on 16 vCPUs (AMD EPYC, Intel Xeon).", "HSE06 single point in VASP, 4 runs (164 atoms): 1,251 to 1,996 s each on 16 vCPUs (AMD EPYC, Intel Xeon)."]}